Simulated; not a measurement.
{"series": "W in place of Mo at the grain boundaries of MoSi2 (C11b)", "what_changes": "the boundary", "about": "These values are gathered from the members' own records, and the series may have further members that aren't given here. A pair of members is compared in the methods that have both. The methods disagree on it if two put it in opposite orders, each by more than any stated margin, and it's otherwise too close to tell if one is within that margin. Signs are counted likewise. A percentage is null where the mean size is within the margin. Agreement between methods doesn't show that they're right.", "quantities": [{"quantity": "segregation energy, in eV: the guest's lowest form at the boundary less its lowest in the bulk, so negative where it's bound", "methods_and_checks": ["r²SCAN relaxations, from a learned potential's search, with the other methods as single points on those structures, scaled to their own lattices. They're at 0 K, with one guest in a small periodic cell. A guest is kept to its named sort of site, in the bulk too, though it may prefer another. In our tests on 6 cases in conducting compounds, twice the area moved the lowest segregation energy by 0.03 eV on average (3% of the mean size, and at most 0.05 eV), and the change in the work of separation by 0.02 eV on average (2% of the mean size, and at most 0.03 eV). Harder searches on other potentials found a form over 0.05 eV lower, in the bulk or at the boundary, in 1 of 20 random cases, and on the faces in 1 of 20. The wider cells were of NiAl, RuAl and TiN, the searches were in those, ZrN and TaN, and neither had a silicide or an antisite. The perfect crystal's energy, from which a segregation energy counts, is corrected to a cell of 432 sites, by a method's own change there, or else by that of r²SCAN (or RPBE, for RPBE+D4). In MoSi2 and WSi2 a defect's energy can converge slowly with the cell's size. So a weak binding's sign may differ at a lower coverage. Too few measurements could be compared to pass or fail our segregation energies in conducting compounds. Against the only one, a loosely measured free energy in NiAl, r²SCAN bound the guest too strongly, by 438% of the measured size."], "members": [{"member": "(211) twin boundary", "r²SCAN": 0.0, "PBEsol": -0.01, "RPBE": 0.0}, {"member": "(112)[1-10] symmetric tilt boundary", "r²SCAN": -0.02, "PBEsol": -0.04, "RPBE": -0.03}, {"member": "(114)[1-10] symmetric tilt boundary", "r²SCAN": 0.02, "PBEsol": 0.01, "RPBE": 0.01}], "agreement": {"margin": 0.05, "all methods": {"on_each_member's_sign": {"agree": 0, "disagree": 0, "too_close_to_tell": 3}, "on_each_pair's_order": {"agree": 0, "disagree": 0, "too_close_to_tell": 3}}, "PBEsol against r²SCAN": {"on_each_member's_sign": {"agree": 0, "disagree": 0, "too_close_to_tell": 3}, "on_each_pair's_order": {"agree": 0, "disagree": 0, "too_close_to_tell": 3}, "mean_difference": -0.0133, "mean_absolute_difference_as_percent_of_the_mean_size": null, "mean_absolute_difference_in_changes_between_members_as_percent_of_their_mean_size": null}, "RPBE against r²SCAN": {"on_each_member's_sign": {"agree": 0, "disagree": 0, "too_close_to_tell": 3}, "on_each_pair's_order": {"agree": 0, "disagree": 0, "too_close_to_tell": 3}, "mean_difference": -0.00667, "mean_absolute_difference_as_percent_of_the_mean_size": null, "mean_absolute_difference_in_changes_between_members_as_percent_of_their_mean_size": null}}}, {"quantity": "change in the ideal work of separation, in eV for each guest, when the boundary is parted into two free faces, with the guest in its lowest form on or just under either face", "methods_and_checks": ["r²SCAN relaxations, from a learned potential's search, with the other methods as single points on those structures, scaled to their own lattices. They're at 0 K, with one guest in a small periodic cell. A guest is kept to its named sort of site, in the bulk too, though it may prefer another. In our tests on 6 cases in conducting compounds, twice the area moved the lowest segregation energy by 0.03 eV on average (3% of the mean size, and at most 0.05 eV), and the change in the work of separation by 0.02 eV on average (2% of the mean size, and at most 0.03 eV). Harder searches on other potentials found a form over 0.05 eV lower, in the bulk or at the boundary, in 1 of 20 random cases, and on the faces in 1 of 20. The wider cells were of NiAl, RuAl and TiN, the searches were in those, ZrN and TaN, and neither had a silicide or an antisite. Too few measurements could be compared to pass or fail our changes to cohesion in conducting compounds. r²SCAN had the right sign for 0 of 2 guests that mechanical tests find to strengthen NiAl's boundaries, or for 2 of 2 with the guest left where the cut finds it. No other compound was checked."], "members": [{"member": "(211) twin boundary", "r²SCAN": 0.01, "PBEsol": 0.0, "RPBE": 0.0}, {"member": "(112)[1-10] symmetric tilt boundary", "r²SCAN": 0.04, "PBEsol": 0.05, "RPBE": 0.04}, {"member": "(114)[1-10] symmetric tilt boundary", "note": "In r²SCAN, on the faces, the cell without the guest is magnetic, which may be an artefact. So its faces are metastable, and the value of a guest that disturbs them is unsure by up to about 0.4 eV.", "r²SCAN": 0.03, "PBEsol": 0.03, "RPBE": 0.03}], "agreement": {"margin": 0.05, "all methods": {"on_each_member's_sign": {"agree": 0, "disagree": 0, "too_close_to_tell": 3}, "on_each_pair's_order": {"agree": 0, "disagree": 0, "too_close_to_tell": 3}}, "PBEsol against r²SCAN": {"on_each_member's_sign": {"agree": 0, "disagree": 0, "too_close_to_tell": 3}, "on_each_pair's_order": {"agree": 0, "disagree": 0, "too_close_to_tell": 3}, "mean_difference": 0.0, "mean_absolute_difference_as_percent_of_the_mean_size": null, "mean_absolute_difference_in_changes_between_members_as_percent_of_their_mean_size": null}, "RPBE against r²SCAN": {"on_each_member's_sign": {"agree": 0, "disagree": 0, "too_close_to_tell": 3}, "on_each_pair's_order": {"agree": 0, "disagree": 0, "too_close_to_tell": 3}, "mean_difference": -0.00333, "mean_absolute_difference_as_percent_of_the_mean_size": null, "mean_absolute_difference_in_changes_between_members_as_percent_of_their_mean_size": null}}}]}